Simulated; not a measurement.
{"formula": "C9H27Si3Sn", "space_group": "R32", "property": "refractive index and optical absorption", "method": {"name": "r²SCAN+rVV10 by independent particles, moved to HSE06's gap, without excitons, local fields, phonons or spin–orbit coupling", "program": "dft", "known_error": "In our tests on three crystals of molecules or rare-gas atoms the refractive index was 6 to 9% too high, partly because their relaxed cells are denser than the measured ones."}, "notes": ["The onsets rest on HSE06's gap, which is too narrow in such crystals, and leave out excitons, which lower a real edge and so take back much of that error, or reverse it. In our two tests, that gap lay 0.3 and 0.4 eV above the measured edge of absorption.", "Coordinates of k are in the reciprocal axes of the conventional cell.", "The remaining notes are on the crystal's structure and ground state.", "In a crystal of molecules, the gap in r²SCAN+rVV10 was typically 35 to 45% narrower than by G₀W₀ in our tests."], "caution": "Some of these results are doubtful; see the notes after them.", "structure": {"cell": {"a": 16.43, "c": 11.733}, "sites": [["Sn", "6c", 0, 0, 0.1195], ["Si", "18f", 0.0812, 0.1665, 0.2083], ["C", "18f", -0.003, 0.2159, 0.8053], ["C", "18f", 0.0562, 0.8997, 0.3645], ["C", "18f", 0.0841, 0.616, 0.81], ["H", "18f", -0.0164, 0.8446, 0.3794], ["H", "18f", 0.0374, 0.2901, 0.23], ["H", "18f", 0.0195, 0.5875, 0.8605], ["H", "18f", 0.0667, 0.9635, 0.4067], ["H", "18f", 0.0147, 0.238, 0.8939], ["H", "18f", -0.0256, 0.756, 0.1412], ["H", "18f", 0.0766, 0.8081, 0.0562], ["H", "18f", 0.0631, 0.2404, 0.7591], ["H", "18f", 0.1019, 0.8782, 0.4068]], "relaxed_in": "r²SCAN+rVV10", "starting_structure": "a measured one from the Crystallography Open Database"}, "values": {"refractive_index_at_long_wavelengths": 1.66, "electronic_permittivity": 2.75, "refractive_index_at_589_nm": 1.7, "refractive_index_at_589_nm_by_polarisation": {"across c": 1.69, "along c": 1.72}, "birefringence_at_long_wavelengths": 0.026, "birefringence_at_589_nm": 0.036, "abbe_number": 23, "onset_of_direct_absorption_at_1_per_μm_eV": 4.83, "onset_above_band_gap_eV": 0.19, "onset_of_direct_absorption_at_10_per_μm_eV": 5.08, "direct_absorption_at_589_nm_per_μm": 0, "efficiency_of_an_ideal_solar_cell_0.5_μm_thick_by_direct_absorption_percent": 0.0}, "ground_state": {"method": "r²SCAN+rVV10", "program": "dft", "energy_above_hull_meV_per_atom": 64, "magnetic_order": "none"}, "notes_on_the_results": {"notes": ["Every transition is moved up by 0.64 eV, which makes the least direct gap 4.76 eV, as in HSE06. The band gap in HSE06 is 4.64 eV, and without phonons nothing is absorbed between the two.", "The transition across r²SCAN+rVV10's least direct gap, at a point near k = (0, 0, 0.32), is weak: its Kane energy 2|p|²/m is 0.21 eV, as a mean over polarisations (0.32 across c and 0.00 along c). The first transition at that point whose mean Kane energy is 1 eV or more lies 0.21 eV higher.", "Some polarisation reaches 1 per μm at 4.80 eV, and at 4.91 eV all of them do, a spread of 0.11 eV. By axis, it is first reached at 4.80 eV across c and 4.91 eV along c.", "Up to 12 eV, the mean ε₂, smoothed by 0.1 eV, has peaks of 5.0 at 5.4 eV, 3.8 at 6.6 eV and 3.1 at 11.0 eV.", "Spin–orbit coupling, which is left out, narrows the least direct gap by 0.07 eV, and may move the onsets by as much.", "The remaining notes are on the crystal's structure and ground state.", "The crystal's relaxation moved far from the starting structure."]}, "run_times": {"this_property": ["HSE06 single point with band energies (80 atoms, 2×2×2 k-mesh, bands at 1 k-point): 35 s on 32 vCPUs (Intel Xeon).", "r²SCAN+rVV10 single point with independent-particle optics (80 atoms, 3×3×3 k-mesh, 298 bands, k·p interpolation between the k-points): 46 s on 16 vCPUs (AMD EPYC).", "r²SCAN+rVV10 single point with independent-particle optics (80 atoms, 3×3×3 k-mesh, 1 k-point for the optics, 126 empty bands): 39 s on 16 vCPUs (AMD EPYC).", "Together these used 41 vCPU-minutes."]}}